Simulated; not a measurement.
{"formula": "MgNi4Sn6", "space_group": "I-42m", "property": "relaxed structure and formation energy", "method": {"name": "r²SCAN", "program": "dft", "known_error": "On alloys and other crystals with few anions or none in our tests, it missed measured formation enthalpies by 0.05 eV per atom and volumes by 1.5% on average. Its competing phases and elements may have used any of our builds. Put on one zero, their energies agreed within 0.13 meV per atom in nine of ten, but about one magnetic run in fifty ended in another state."}, "notes": ["A learned potential took the relaxation's first steps, and DFT finished it. No distortion of lower symmetry was looked for, except any that an order of spins or orbitals brings, so the crystal may be unstable against one.", "The values with spin–orbit coupling rest on a further run, with no atom moved. All the others leave it out.", "The hull is built from a list of measured and predicted phases of these elements, in the same method. Most of those were relaxed by a learned potential and then loosely by DFT, which in a few left the potential's cell as it was.", "In our tests the cohesive energies of 22 transition metals missed by 0.4 eV per atom on average, and a compound carries its elements' errors in proportion.", "The states at the Fermi level are averaged over about 0.1 eV.", "A label such as Sn1 counts that element's sites, in the structure's order.", "The formation energy is relative to hcp Mg, ferromagnetic fcc Ni and grey Sn.", "Our list of phases has no other structure of this formula, so none was compared.", "r²SCAN puts grey tin, the reference for Sn, about 0.1 eV per atom too far below white tin, the metal (against the real difference in Mehl et al., arXiv:2010.07168). So a metal's formation energy can be about 0.1 eV too high for each Sn atom, as our fit to measured intermetallics also finds, with a wide scatter. That changes its energy above the hull only where elemental Sn is a competing phase."], "values": {"formation_energy_eV_per_atom": -0.1, "energy_above_hull_meV_per_atom": 89, "cohesive_energy_eV_per_atom": 3.73, "band_gap_eV": 0.0, "states_at_fermi_level_per_eV_per_atom": 0.41, "unenhanced_sommerfeld_coefficient_mJ_per_K2_per_mol_of_atoms": 0.97, "density_g_per_cm3": 7.69, "volume_Å3_per_atom": 19.08, "magnetic_order": "none", "formation_energy_with_spin_orbit_eV_per_atom": -0.097, "band_gap_with_spin_orbit_eV": 0.0, "states_at_fermi_level_with_spin_orbit_per_eV_per_atom": 0.41, "dimensions_of_bonding": 3, "is_polar": false, "nearest_neighbours_Å": {"Ni–Sn": 2.52, "Mg–Sn": 3.06}, "neighbours": {"Mg": "8 Sn (4 at 3.06 and 4 at 3.36 Å) and 4 Ni at 3.07 Å [4 more Sn at 3.79 Å]", "Ni": "6 Sn at 2.52 to 2.69 Å, 2 Ni at 2.76 Å and 1 Mg at 3.07 Å", "Sn1": "4 Ni at 2.54 Å, 4 Sn at 3.22 Å and 2 Mg at 3.36 Å", "Sn2": "4 Ni (1 at 2.52, 1 at 2.62 and 2 at 2.69 Å), 3 Sn (1 at 3.05 and 2 at 3.22 Å) and 1 Mg at 3.06 Å"}, "lowest_mixture_of_other_formulas": [{"formula": "NiSn", "space_group": "P6_3/mmc", "share_of_atoms": 0.545, "formation_energy_eV_per_atom": -0.21}, {"formula": "MgNiSn", "space_group": "Pnma", "share_of_atoms": 0.273, "formation_energy_eV_per_atom": -0.274, "structure_is_from": "Alexandria"}, {"formula": "Sn", "share_of_atoms": 0.182}], "energy_above_that_mixture_meV_per_atom": 89}, "structure": {"cell": {"a": 6.72, "c": 9.294}, "sites": [["Mg", "2a", 0, 0, 0], ["Ni", "8i", 0.1834, 0.1834, 0.433], ["Sn", "4c", 0, 0.5, 0], ["Sn", "8i", 0.1604, 0.1604, 0.7145]], "relaxed_in": "r²SCAN", "before_relaxation": {"source": "a calculated one from the Open Quantum Materials Database", "space_group": "I-42m", "cell": {"a": 6.741, "c": 9.435}, "sites": [["Mg", "2a", 0, 0, 0], ["Ni", "8i", 0.1764, 0.1764, 0.4326], ["Sn", "4c", 0, 0.5, 0], ["Sn", "8i", 0.1656, 0.1656, 0.7171]]}}, "notes_on_the_results": {"notes": ["No lower state came from starting with parallel or opposed spins."]}, "run_times": {"relaxation_and_ground_state": ["The learned potential PET-OMat, first guess at the structure, which DFT may not use (11 atoms): 10 s on 4 vCPUs (AMD EPYC).", "r²SCAN single point, 7 runs (11 atoms): from 10 s (144 k-points, light settings) to 25 s (432 k-points) on 4 vCPUs (AMD EPYC), summing to 2.1 min.", "r²SCAN single point, 4 runs (spin-polarised, light settings): from 12 s to 26 s (both of those: 22 atoms, 72 k-points) on 16 vCPUs, summing to 80 s.", "r²SCAN relaxation (11 atoms, 192 k-points, 6 steps): 13 s on 16 vCPUs (AMD EPYC).", "r²SCAN single point with band energies (11 atoms, 192 k-points, bands at 106 k-points): 13 s on 16 vCPUs (AMD EPYC).", "r²SCAN single point with density of states (11 atoms, 5×5×5 k-mesh, 10×10×10 k-mesh for the density of states): 12 s on 16 vCPUs (AMD EPYC).", "r²SCAN+SOC single point with density of states (11 atoms, 5×5×5 k-mesh, 10×10×10 k-mesh for the density of states): 38 s on 16 vCPUs (AMD EPYC).", "Together these used 51 vCPU-minutes."]}}